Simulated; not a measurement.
{"formula": "V2O2IBr", "space_group": "Pmm2", "property": "electric field gradients and quadrupole couplings", "method": {"name": "r²SCAN+U+rVV10 (U = 1 eV on V)", "program": "dft", "known_error": "In our tests on 74 crystals, none a known magnet or with a U, 83 quadrupole couplings lay typically 10% from the measured ones, but small ones can be far off, and in four salts with nearly degenerate d orbitals Fe's Mössbauer splittings were mostly 1.6 to 3 times too large."}, "notes": ["The gradients are for atoms at rest. Vzz is the tensor's principal value of largest size. A coupling is the size of eQVzz/h, for the isotope's tabulated quadrupole moment Q (Stone, IAEA, INDC(NDS)-0833, 2021). A site's number counts its element's sites in the structure's order.", "Spin–orbit coupling is left out, which can move the gradients at and beside I. In our tests it moved some heavy elements' by next to nothing, and Bi's in Bi₂Se₃ by over half.", "The gradients are those of the magnetic state, whose order, uneven filling of the orbitals or slight distortion can give a site a gradient or an asymmetry that the structure's symmetry forbids. Where it makes a site's atoms differ, the largest is given. An NQR line leaves out the hyperfine field of that order, which would split it.", "The remaining notes are on the crystal's structure and ground state.", "In our tests on oxides, the gap in r²SCAN with a U missed measured ones by 0.5 eV on average, and was about as often too wide as too narrow.", "r²SCAN+U+rVV10 can choose the wrong magnetic order, or give one to a crystal that really has none."], "caution": "Some of these results are doubtful; see the notes after them.", "values": {"sites": {"V1": {"Vzz_1e21_V_per_m2": 6.1, "asymmetry": 0.75, "isotope": "51V", "quadrupole_coupling_size_MHz": 7.68, "highest_NQR_line_MHz": 1.55}, "V2": {"Vzz_1e21_V_per_m2": 5.45, "asymmetry": 0.82, "isotope": "51V", "quadrupole_coupling_size_MHz": 6.85, "highest_NQR_line_MHz": 1.36}, "O1": {"Vzz_1e21_V_per_m2": 1.97, "asymmetry": 0.12, "isotope": "17O", "quadrupole_coupling_size_MHz": 1.22, "highest_NQR_line_MHz": 0.364}, "O2": {"Vzz_1e21_V_per_m2": 1.49, "asymmetry": 0.71, "isotope": "17O", "quadrupole_coupling_size_MHz": 0.923, "highest_NQR_line_MHz": 0.256}, "I": {"Vzz_1e21_V_per_m2": -20.8, "asymmetry": 0.41, "isotope": "127I", "quadrupole_coupling_size_MHz": 347, "highest_NQR_line_MHz": 101}, "Br": {"Vzz_1e21_V_per_m2": -13.6, "asymmetry": 0.12, "Vzz_axis": "along b", "isotope": "79Br", "quadrupole_coupling_size_MHz": 102, "highest_NQR_line_MHz": 50.9}}}, "structure": {"cell": {"a": 3.512, "b": 3.785, "c": 8.728}, "sites": [["V", "1a", 0, 0, 0], ["V", "1d", 0.5, 0.5, 0.1994], ["O", "1b", 0, 0.5, 0.0616], ["O", "1c", 0.5, 0, 0.1371], ["I", "1b", 0, 0.5, 0.4365], ["Br", "1c", 0.5, 0, 0.7895]], "relaxed_in": "r²SCAN+U+rVV10 (U = 1 eV on V)", "starting_structure": "a calculated one from the Open Quantum Materials Database"}, "ground_state": {"method": "r²SCAN+U+rVV10", "program": "dft", "energy_above_hull_meV_per_atom": 43, "magnetic_order": "antiferromagnetic"}, "notes_on_the_results": {"notes": ["Among the atoms of Br, Vzz lies along 2 different directions.", "By Löwdin's projections, Br's p orbital along the axis of Vzz holds 1.90 electrons, and the two across it 1.76 each on average. These counts move charge from anions to cations, so they compare only between sites with like neighbours, and to about 0.03 electron. In our tests an imbalance of under 0.2 electron followed the gradient poorly.", "Where the asymmetry is near 1, Vzz's sign and axis say little.", "The remaining notes are on the crystal's structure and ground state.", "In its magnetic order, a distortion shifts atoms by up to 0.02 Å, which is averaged out in the structure that is given.", "The electrons with a U may settle in several states, and this is the lowest that a search found in this cell."]}, "run_times": {"this_property": ["r²SCAN+U+rVV10 single point with electric field gradients (24 atoms, 96 k-points, spin-polarised): 2.2 min on 16 vCPUs (Intel Xeon).", "r²SCAN+U+rVV10 single point (24 atoms, 96 k-points, spin-polarised): 27 s on 16 vCPUs (AMD EPYC).", "Together these used 42 vCPU-minutes."]}}